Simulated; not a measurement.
{"material": "amorphous Dy₂O₃ on 4H-SiC", "family": "amorphous insulators on GaN and silicon carbide", "design": {"channel": "4H-SiC", "host": "Dy", "guest": null, "share": 0.3, "nitrogen": 0}, "what": "one periodic stack of partly crystallised Dy₂O₃ and 4H-SiC(0001), with two interfaces", "formula": "Dy36C120H24O66Si120", "method": "Quenched from the melt with the learned potential PET-MAD, and partly relaxed in r²SCAN (our DFT code) with the channel's inner planes held. The barriers use this stack's line-up, HSE06 edges for the channel, and dielectric-dependent PBE0 edges for the vibrating glass. The channel is two mirrored halves, whose backs are capped with hydrogen and face each other across a gap.", "check_against_measurements": {"summary": "Barriers for holes were compared with 18 photoemission values from three groups, mostly of simple oxides on GaN. A change of insulator within one group's values was 0.63 eV off, against 1.03 eV for predicting no change, but among the metal oxides alone it was hardly better than predicting no change. Barriers for electrons failed the same check (1.6 eV off, no better than no change), and oxynitrides, the interface's own dipole and the other properties are unchecked.", "properties": {"barrier for holes": {"bar": "missed, with an error in a change of 0.63 eV, where 0.5 was allowed and predicting no change gives 1.03", "least_change_taken_as_resolved": "0.65 eV"}}, "failed": {"barrier for electrons": "an error in a change of 1.63 eV, against a bar of 0.50 and 1.60 for predicting no change"}}, "known_limit": "Against 12 measured cases on GaN and SiC, ten of this method's conduction edges were within about 0.8 eV, as often high as low. MgO's was about 3 eV too low, and that of an oxide of Al and Ti 1.5 eV too high. So a change in the barrier for electrons between insulators was no better than predicting none. Where our DFT code holds a lanthanide's 4f shell in the core, it uses pslibrary's PAW files with an added f projector. That projector was set by agreement with VASP, so a repeat in VASP isn't wholly independent.", "caveats": ["The learned potential treated Dy as Y. DFT has Dy with its 4f shell in the core, so the edges leave out any 4f levels.", "By our own rule, a cell is partly crystallised if its cations' strongest Bragg peak is over half a perfect crystal's. Glassy ones have 0.15 to 0.4 of it, and some lie between.", "The hybrid's gaps of these glasses can miss those of real films by about 2 eV either way. Silica's is 9.9 eV against a measured 8.9 (Afanas'ev and Stesmans, 2000), and MgO's barriers on GaN are 2.3 eV for holes and 0.1 for electrons, against a measured 1.2 and 2.8 (Supardan and colleagues, 2019)."], "caution": "Some of these results are doubtful; see the notes after them.", "quench_ps": 14.1, "partly_crystallised": true, "strongest_bragg_peak_of_the_cations": 0.672, "barriers_ev": {"electrons": -0.559, "holes": 2.831}, "r2scan_gap_at_one_k_point_ev": 1.823, "largest_force_left_ev_angstrom": 0.145, "structure_from_learned_potential": {"lattice_angstrom": [[9.228, 5.328, 0.0], [-9.228, 5.328, 0.0], [0.0, 0.0, 45.429]], "sites_fractional": [["Si", 0.0039, 0.5059, 0.6048], ["Si", 0.1691, 0.8401, 0.6038], ["Si", 0.9972, 0.0007, 0.6034], ["Si", 0.1671, 0.3349, 0.6026], ["Si", 0.3351, 0.668, 0.6012], ["Si", 0.3337, 0.1697, 0.6031], ["Si", 0.4995, 0.4998, 0.6035], ["Si", 0.6657, 0.8337, 0.6033], ["Si", 0.5016, 0.9995, 0.6028], ["Si", 0.6654, 0.3345, 0.6033], ["Si", 0.8354, 0.6697, 0.6045], ["Si", 0.8344, 0.1716, 0.6041], ["C", 0.1675, 0.6712, 0.5897], ["C", 0.3353, 0.0034, 0.5895], ["C", 0.1655, 0.1668, 0.5895], ["C", 0.3341, 0.5, 0.5887], ["C", 0.5017, 0.8342, 0.5884], ["C", 0.5, 0.335, 0.5891], ["C", 0.6672, 0.6675, 0.59], ["C", 0.8318, 0.0027, 0.5899], ["C", 0.668, 0.169, 0.5897], ["C", 0.8349, 0.5018, 0.5905], ["C", 0.0008, 0.8358, 0.5898], ["C", 0.0007, 0.3375, 0.59], ["Si", 0.1662, 0.6674, 0.548], ["Si", 0.3334, 0.0005, 0.548], ["Si", 0.1664, 0.1664, 0.5479], ["Si", 0.3336, 0.4997, 0.5475], ["Si", 0.5006, 0.8336, 0.5474], ["Si", 0.5, 0.3336, 0.5478], ["Si", 0.6667, 0.6667, 0.5482], ["Si", 0.8329, 0.0005, 0.5481], ["Si", 0.6671, 0.1672, 0.548], ["Si", 0.8338, 0.5003, 0.5484], ["Si", 0.0, 0.8336, 0.5481], ["Si", 0.9998, 0.3342, 0.5482], ["C", 0.1667, 0.5, 0.5341], ["C", 0.3333, 0.8333, 0.5341], ["C", 0.1667, 1.0, 0.5341], ["C", 0.3333, 0.3333, 0.5341], ["C", 0.5, 0.6667, 0.5341], ["C", 0.5, 0.1667, 0.5341], ["C", 0.6667, 0.5, 0.5341], ["C", 0.8333, 0.8333, 0.5341], ["C", 0.6667, 1.0, 0.5341], ["C", 0.8333, 0.3333, 0.5341], ["C", 0.0, 0.6667, 0.5341], ["C", 0.0, 0.1667, 0.5341], ["Si", 0.1667, 0.5, 0.4924], ["Si", 0.3333, 0.8333, 0.4924], ["Si", 0.1667, 1.0, 0.4924], ["Si", 0.3333, 0.3333, 0.4924], ["Si", 0.5, 0.6667, 0.4924], ["Si", 0.5, 0.1667, 0.4924], ["Si", 0.6667, 0.5, 0.4924], ["Si", 0.8333, 0.8333, 0.4924], ["Si", 0.6667, 1.0, 0.4924], ["Si", 0.8333, 0.3333, 0.4924], ["Si", 0.0, 0.6667, 0.4924], ["Si", 0.0, 0.1667, 0.4924], ["C", 0.1667, 0.6667, 0.4785], ["C", 0.3333, 0.0, 0.4785], ["C", 0.1667, 0.1667, 0.4785], ["C", 0.3333, 0.5, 0.4785], ["C", 0.5, 0.8333, 0.4785], ["C", 0.5, 0.3333, 0.4785], ["C", 0.6667, 0.6667, 0.4785], ["C", 0.8333, 0.0, 0.4785], ["C", 0.6667, 0.1667, 0.4785], ["C", 0.8333, 0.5, 0.4785], ["C", 0.0, 0.8333, 0.4785], ["C", 0.0, 0.3333, 0.4785], ["Si", 0.1667, 0.6667, 0.4369], ["Si", 0.3333, 0.0, 0.4369], ["Si", 0.1667, 0.1667, 0.4369], ["Si", 0.3333, 0.5, 0.4369], ["Si", 0.5, 0.8333, 0.4369], ["Si", 0.5, 0.3333, 0.4369], ["Si", 0.6667, 0.6667, 0.4369], ["Si", 0.8333, 0.0, 0.4369], ["Si", 0.6667, 0.1667, 0.4369], ["Si", 0.8333, 0.5, 0.4369], ["Si", 0.0, 0.8333, 0.4369], ["Si", 0.0, 0.3333, 0.4369], ["C", 1.0, 0.5, 0.4232], ["C", 0.1667, 0.8333, 0.4232], ["C", 0.0, 0.0, 0.4232], ["C", 0.1667, 0.3333, 0.4232], ["C", 0.3333, 0.6667, 0.4232], ["C", 0.3333, 0.1667, 0.4232], ["C", 0.5, 0.5, 0.4232], ["C", 0.6667, 0.8333, 0.4232], ["C", 0.5, 1.0, 0.4232], ["C", 0.6667, 0.3333, 0.4232], ["C", 0.8333, 0.6667, 0.4232], ["C", 0.8333, 0.1667, 0.4232], ["Si", 1.0, 0.5, 0.3815], ["Si", 0.1667, 0.8333, 0.3815], ["Si", 0.0, 0.0, 0.3815], ["Si", 0.1667, 0.3333, 0.3815], ["Si", 0.3333, 0.6667, 0.3815], ["Si", 0.3333, 0.1667, 0.3815], ["Si", 0.5, 0.5, 0.3815], ["Si", 0.6667, 0.8333, 0.3815], ["Si", 0.5, 1.0, 0.3815], ["Si", 0.6667, 0.3333, 0.3815], ["Si", 0.8333, 0.6667, 0.3815], ["Si", 0.8333, 0.1667, 0.3815], ["C", 0.1667, 0.6667, 0.3676], ["C", 0.3333, 0.0, 0.3676], ["C", 0.1667, 0.1667, 0.3676], ["C", 0.3333, 0.5, 0.3676], ["C", 0.5, 0.8333, 0.3676], ["C", 0.5, 0.3333, 0.3676], ["C", 0.6667, 0.6667, 0.3676], ["C", 0.8333, 0.0, 0.3676], ["C", 0.6667, 0.1667, 0.3676], ["C", 0.8333, 0.5, 0.3676], ["C", 0.0, 0.8333, 0.3676], ["C", 0.0, 0.3333, 0.3676], ["H", 0.1667, 0.6667, 0.3441], ["H", 0.3333, 0.0, 0.3441], ["H", 0.1667, 0.1667, 0.3441], ["H", 0.3333, 0.5, 0.3441], ["H", 0.5, 0.8333, 0.3441], ["H", 0.5, 0.3333, 0.3441], ["H", 0.6667, 0.6667, 0.3441], ["H", 0.8333, 0.0, 0.3441], ["H", 0.6667, 0.1667, 0.3441], ["H", 0.8333, 0.5, 0.3441], ["H", 0.0, 0.8333, 0.3441], ["H", 0.0, 0.3333, 0.3441], ["Si", 0.0, 0.5077, 0.9997], ["Si", 0.169, 0.8378, 0.9982], ["Si", 0.0062, 0.0052, 0.0014], ["Si", 0.1717, 0.3365, 0.9987], ["Si", 0.3282, 0.6668, 0.9993], ["Si", 0.338, 0.1729, 0.9995], ["Si", 0.5063, 0.5076, 0.0009], ["Si", 0.6637, 0.8333, 0.9993], ["Si", 0.5006, 0.0024, 0.9978], ["Si", 0.6702, 0.3404, 0.0011], ["Si", 0.8364, 0.6774, 0.9998], ["Si", 0.8349, 0.1725, 0.9995], ["C", 0.1665, 0.6712, 0.0137], ["C", 0.3362, 0.0043, 0.0126], ["C", 0.1712, 0.1723, 0.014], ["C", 0.3345, 0.5032, 0.0134], ["C", 0.498, 0.8348, 0.0127], ["C", 0.5021, 0.3374, 0.0142], ["C", 0.6699, 0.6737, 0.0146], ["C", 0.8341, 0.0029, 0.0126], ["C", 0.6671, 0.169, 0.0133], ["C", 0.8352, 0.5075, 0.0142], ["C", 0.0047, 0.8388, 0.0142], ["C", 0.0034, 0.3384, 0.0125], ["Si", 0.1666, 0.6677, 0.0552], ["Si", 0.3339, 0.0006, 0.0547], ["Si", 0.1679, 0.168, 0.0555], ["Si", 0.3332, 0.5005, 0.0551], ["Si", 0.4994, 0.8335, 0.0548], ["Si", 0.5001, 0.3336, 0.0555], ["Si", 0.6673, 0.6681, 0.0556], ["Si", 0.8331, 0.0002, 0.055], ["Si", 0.6664, 0.1666, 0.0551], ["Si", 0.8338, 0.5016, 0.0554], ["Si", 0.0011, 0.834, 0.0554], ["Si", 0.0008, 0.3343, 0.0548], ["C", 0.1667, 0.5, 0.0692], ["C", 0.3333, 0.8333, 0.0692], ["C", 0.1667, 1.0, 0.0692], ["C", 0.3333, 0.3333, 0.0692], ["C", 0.5, 0.6667, 0.0692], ["C", 0.5, 0.1667, 0.0692], ["C", 0.6667, 0.5, 0.0692], ["C", 0.8333, 0.8333, 0.0692], ["C", 0.6667, 1.0, 0.0692], ["C", 0.8333, 0.3333, 0.0692], ["C", 0.0, 0.6667, 0.0692], ["C", 0.0, 0.1667, 0.0692], ["Si", 0.1667, 0.5, 0.1108], ["Si", 0.3333, 0.8333, 0.1108], ["Si", 0.1667, 1.0, 0.1108], ["Si", 0.3333, 0.3333, 0.1108], ["Si", 0.5, 0.6667, 0.1108], ["Si", 0.5, 0.1667, 0.1108], ["Si", 0.6667, 0.5, 0.1108], ["Si", 0.8333, 0.8333, 0.1108], ["Si", 0.6667, 1.0, 0.1108], ["Si", 0.8333, 0.3333, 0.1108], ["Si", 0.0, 0.6667, 0.1108], ["Si", 0.0, 0.1667, 0.1108], ["C", 0.1667, 0.6667, 0.1247], ["C", 0.3333, 0.0, 0.1247], ["C", 0.1667, 0.1667, 0.1247], ["C", 0.3333, 0.5, 0.1247], ["C", 0.5, 0.8333, 0.1247], ["C", 0.5, 0.3333, 0.1247], ["C", 0.6667, 0.6667, 0.1247], ["C", 0.8333, 0.0, 0.1247], ["C", 0.6667, 0.1667, 0.1247], ["C", 0.8333, 0.5, 0.1247], ["C", 0.0, 0.8333, 0.1247], ["C", 0.0, 0.3333, 0.1247], ["Si", 0.1667, 0.6667, 0.1663], ["Si", 0.3333, 0.0, 0.1663], ["Si", 0.1667, 0.1667, 0.1663], ["Si", 0.3333, 0.5, 0.1663], ["Si", 0.5, 0.8333, 0.1663], ["Si", 0.5, 0.3333, 0.1663], ["Si", 0.6667, 0.6667, 0.1663], ["Si", 0.8333, 0.0, 0.1663], ["Si", 0.6667, 0.1667, 0.1663], ["Si", 0.8333, 0.5, 0.1663], ["Si", 0.0, 0.8333, 0.1663], ["Si", 0.0, 0.3333, 0.1663], ["C", 1.0, 0.5, 0.18], ["C", 0.1667, 0.8333, 0.18], ["C", 0.0, 0.0, 0.18], ["C", 0.1667, 0.3333, 0.18], ["C", 0.3333, 0.6667, 0.18], ["C", 0.3333, 0.1667, 0.18], ["C", 0.5, 0.5, 0.18], ["C", 0.6667, 0.8333, 0.18], ["C", 0.5, 1.0, 0.18], ["C", 0.6667, 0.3333, 0.18], ["C", 0.8333, 0.6667, 0.18], ["C", 0.8333, 0.1667, 0.18], ["Si", 1.0, 0.5, 0.2217], ["Si", 0.1667, 0.8333, 0.2217], ["Si", 0.0, 0.0, 0.2217], ["Si", 0.1667, 0.3333, 0.2217], ["Si", 0.3333, 0.6667, 0.2217], ["Si", 0.3333, 0.1667, 0.2217], ["Si", 0.5, 0.5, 0.2217], ["Si", 0.6667, 0.8333, 0.2217], ["Si", 0.5, 1.0, 0.2217], ["Si", 0.6667, 0.3333, 0.2217], ["Si", 0.8333, 0.6667, 0.2217], ["Si", 0.8333, 0.1667, 0.2217], ["C", 0.1667, 0.6667, 0.2356], ["C", 0.3333, 0.0, 0.2356], ["C", 0.1667, 0.1667, 0.2356], ["C", 0.3333, 0.5, 0.2356], ["C", 0.5, 0.8333, 0.2356], ["C", 0.5, 0.3333, 0.2356], ["C", 0.6667, 0.6667, 0.2356], ["C", 0.8333, 0.0, 0.2356], ["C", 0.6667, 0.1667, 0.2356], ["C", 0.8333, 0.5, 0.2356], ["C", 0.0, 0.8333, 0.2356], ["C", 0.0, 0.3333, 0.2356], ["H", 0.1667, 0.6667, 0.2591], ["H", 0.3333, 0.0, 0.2591], ["H", 0.1667, 0.1667, 0.2591], ["H", 0.3333, 0.5, 0.2591], ["H", 0.5, 0.8333, 0.2591], ["H", 0.5, 0.3333, 0.2591], ["H", 0.6667, 0.6667, 0.2591], ["H", 0.8333, 0.0, 0.2591], ["H", 0.6667, 0.1667, 0.2591], ["H", 0.8333, 0.5, 0.2591], ["H", 0.0, 0.8333, 0.2591], ["H", 0.0, 0.3333, 0.2591], ["Dy", 0.7765, 0.4925, 0.7978], ["O", 0.984, 0.9945, 0.6393], ["O", 0.7389, 0.0544, 0.7214], ["Dy", 0.3207, 0.3799, 0.8029], ["O", 0.8803, 0.3694, 0.9137], ["O", 0.8422, 0.1792, 0.6407], ["Dy", 0.1029, 0.9871, 0.8027], ["Dy", 0.0816, 0.9402, 0.6765], ["O", 0.3777, 0.5647, 0.9137], ["Dy", 0.2978, 0.3155, 0.6732], ["O", 0.9978, 0.5161, 0.9637], ["O", 0.8572, 0.2054, 0.8504], ["O", 0.521, 0.5173, 0.9658], ["O", 0.9791, 0.9932, 0.9025], ["O", 0.3436, 0.3741, 0.7482], ["O", 0.9985, 0.6669, 0.7916], ["O", 0.2437, 0.6869, 0.7502], ["O", 0.1248, 0.3914, 0.885], ["O", 0.4326, 0.8222, 0.6923], ["O", 0.0925, 0.9297, 0.8496], ["Dy", 0.8304, 0.5373, 0.9345], ["O", 0.3009, 0.1205, 0.6953], ["O", 0.6525, 0.3307, 0.6394], ["O", 0.3098, 0.6595, 0.9632], ["O", 0.8592, 0.8567, 0.6983], ["Dy", 0.6322, 0.7739, 0.8056], ["Dy", 0.4892, 0.1376, 0.6676], ["Dy", 0.5051, 0.0899, 0.8014], ["O", 0.4848, 0.0749, 0.75], ["Dy", 0.6693, 0.1941, 0.9336], ["O", 0.6219, 0.7744, 0.7517], ["Dy", 0.1703, 0.0081, 0.935], ["O", 0.5059, 0.0006, 0.9611], ["O", 0.3917, 0.6247, 0.8153], ["Dy", 0.9357, 0.4402, 0.8689], ["O", 0.641, 0.3016, 0.6979], ["Dy", 0.2688, 0.8733, 0.8572], ["O", 0.9385, 0.6549, 0.8933], ["Dy", 0.4105, 0.3777, 0.9322], ["O", 0.1161, 0.404, 0.7855], ["O", 0.6031, 0.3729, 0.9102], ["Dy", 0.4887, 0.8769, 0.7363], ["O", 0.3408, 0.6683, 0.6368], ["Dy", 0.8416, 0.9993, 0.939], ["O", 0.1741, 0.851, 0.6402], ["Dy", 0.5211, 0.3094, 0.8664], ["Dy", 0.1812, 0.4591, 0.7378], ["O", 0.2925, 0.1793, 0.8992], ["O", 0.8323, 0.1721, 0.9629], ["O", 0.2478, 0.5009, 0.689], ["O", 0.3352, 0.1763, 0.6394], ["Dy", 0.5836, 0.5511, 0.7435], ["Dy", 0.1303, 0.4646, 0.934], ["Dy", 0.316, 0.1414, 0.7435], ["Dy", 0.8589, 0.9513, 0.7403], ["O", 0.7393, 0.4321, 0.8446], ["O", 0.2949, 0.8868, 0.8103], ["Dy", 0.0141, 0.3463, 0.6713], ["Dy", 0.3321, 0.5784, 0.8664], ["O", 0.8414, 0.6944, 0.9644], ["O", 0.3369, 0.1799, 0.9629], ["O", 0.4907, 0.0942, 0.8526], ["O", 0.0923, 0.9512, 0.7509], ["O", 0.5399, 0.5244, 0.6958], ["O", 0.6765, 0.0078, 0.9107], ["O", 0.6568, 0.8329, 0.9626], ["Dy", 0.7472, 0.2705, 0.7346], ["O", 0.0195, 0.5152, 0.6415], ["O", 0.181, 0.3363, 0.9619], ["O", 0.7856, 0.5382, 0.7445], ["O", 0.6619, 0.8312, 0.6399], ["O", 0.7073, 0.8182, 0.852], ["O", 0.8365, 0.6687, 0.6401], ["Dy", 0.818, 0.0002, 0.6697], ["O", 0.3361, 0.1708, 0.7927], ["Dy", 0.1982, 0.6467, 0.8008], ["O", 0.6312, 0.9818, 0.8103], ["Dy", 0.2099, 0.7056, 0.6693], ["O", 0.6785, 0.3469, 0.9654], ["O", 0.8803, 0.967, 0.7891], ["Dy", 0.4741, 0.7965, 0.9314], ["O", 0.0512, 0.1686, 0.6894], ["O", 0.0182, 0.0149, 0.9652], ["O", 0.1679, 0.3346, 0.6384], ["Dy", 0.1336, 0.1978, 0.8701], ["Dy", 0.7099, 0.5071, 0.6716], ["O", 0.1083, 0.1852, 0.8213], ["Dy", 0.0251, 0.7072, 0.743], ["O", 0.0809, 0.7559, 0.6977], ["Dy", 0.6484, 0.9955, 0.862], ["O", 0.5958, 0.541, 0.7927], ["O", 0.1724, 0.8478, 0.9624], ["O", 0.9716, 0.3979, 0.718], ["O", 0.495, 0.4951, 0.64], ["O", 0.3657, 0.3833, 0.852], ["Dy", 0.4889, 0.669, 0.6693], ["O", 0.7503, 0.2778, 0.7847], ["Dy", 0.8923, 0.8072, 0.8726], ["Dy", 0.902, 0.1849, 0.8057], ["O", 0.4174, 0.8152, 0.8816], ["O", 0.1531, 0.6256, 0.8493], ["O", 0.5056, 0.9958, 0.6382]]}, "structure_after_r2scan": {"lattice_angstrom": [[9.228, 5.328, 0.0], [-9.228, 5.328, 0.0], [0.0, 0.0, 45.429]], "sites_fractional": [["Si", 0.0033, 0.5041, 0.6041], ["Si", 0.1705, 0.8375, 0.6039], ["Si", 0.9971, 0.0005, 0.6045], ["Si", 0.165, 0.3328, 0.6032], ["Si", 0.3352, 0.6651, 0.6013], ["Si", 0.333, 0.1703, 0.6029], ["Si", 0.5017, 0.499, 0.6028], ["Si", 0.665, 0.8317, 0.6038], ["Si", 0.5019, 0.9965, 0.6029], ["Si", 0.6628, 0.3286, 0.603], ["Si", 0.8352, 0.6673, 0.6054], ["Si", 0.8333, 0.169, 0.6039], ["C", 0.1684, 0.6696, 0.5896], ["C", 0.3356, 0.0028, 0.59], ["C", 0.164, 0.1655, 0.5899], ["C", 0.3335, 0.4972, 0.5891], ["C", 0.5011, 0.8316, 0.5886], ["C", 0.5, 0.3334, 0.5888], ["C", 0.669, 0.6673, 0.5902], ["C", 0.8318, 0.0006, 0.5904], ["C", 0.6672, 0.1655, 0.5894], ["C", 0.833, 0.4994, 0.591], ["C", 0.0009, 0.8346, 0.591], ["C", 0.9998, 0.3354, 0.5899], ["Si", 0.1667, 0.6673, 0.5479], ["Si", 0.3336, 0.0004, 0.5481], ["Si", 0.1659, 0.1661, 0.5481], ["Si", 0.3334, 0.499, 0.5477], ["Si", 0.5006, 0.8332, 0.5475], ["Si", 0.4999, 0.3333, 0.5476], ["Si", 0.6673, 0.6669, 0.5483], ["Si", 0.8329, 0.0, 0.5483], ["Si", 0.667, 0.1665, 0.5479], ["Si", 0.8332, 0.4999, 0.5485], ["Si", 1.0, 0.8335, 0.5486], ["Si", 0.9996, 0.3337, 0.5481], ["C", 0.1667, 0.5, 0.5341], ["C", 0.3333, 0.8333, 0.5341], ["C", 0.1667, 1.0, 0.5341], ["C", 0.3333, 0.3333, 0.5341], ["C", 0.5, 0.6667, 0.5341], ["C", 0.5, 0.1667, 0.5341], ["C", 0.6667, 0.5, 0.5341], ["C", 0.8333, 0.8333, 0.5341], ["C", 0.6667, 1.0, 0.5341], ["C", 0.8333, 0.3333, 0.5341], ["C", 0.0, 0.6667, 0.5341], ["C", 0.0, 0.1667, 0.5341], ["Si", 0.1667, 0.5, 0.4924], ["Si", 0.3333, 0.8333, 0.4924], ["Si", 0.1667, 1.0, 0.4924], ["Si", 0.3333, 0.3333, 0.4924], ["Si", 0.5, 0.6667, 0.4924], ["Si", 0.5, 0.1667, 0.4924], ["Si", 0.6667, 0.5, 0.4924], ["Si", 0.8333, 0.8333, 0.4924], ["Si", 0.6667, 1.0, 0.4924], ["Si", 0.8333, 0.3333, 0.4924], ["Si", 0.0, 0.6667, 0.4924], ["Si", 0.0, 0.1667, 0.4924], ["C", 0.1667, 0.6667, 0.4785], ["C", 0.3333, 0.0, 0.4785], ["C", 0.1667, 0.1667, 0.4785], ["C", 0.3333, 0.5, 0.4785], ["C", 0.5, 0.8333, 0.4785], ["C", 0.5, 0.3333, 0.4785], ["C", 0.6667, 0.6667, 0.4785], ["C", 0.8333, 0.0, 0.4785], ["C", 0.6667, 0.1667, 0.4785], ["C", 0.8333, 0.5, 0.4785], ["C", 0.0, 0.8333, 0.4785], ["C", 0.0, 0.3333, 0.4785], ["Si", 0.1667, 0.6667, 0.4369], ["Si", 0.3333, 0.0, 0.4369], ["Si", 0.1667, 0.1667, 0.4369], ["Si", 0.3333, 0.5, 0.4369], ["Si", 0.5, 0.8333, 0.4369], ["Si", 0.5, 0.3333, 0.4369], ["Si", 0.6667, 0.6667, 0.4369], ["Si", 0.8333, 0.0, 0.4369], ["Si", 0.6667, 0.1667, 0.4369], ["Si", 0.8333, 0.5, 0.4369], ["Si", 0.0, 0.8333, 0.4369], ["Si", 0.0, 0.3333, 0.4369], ["C", 1.0, 0.5, 0.4232], ["C", 0.1667, 0.8333, 0.4232], ["C", 0.0, 0.0, 0.4232], ["C", 0.1667, 0.3333, 0.4232], ["C", 0.3333, 0.6667, 0.4232], ["C", 0.3333, 0.1667, 0.4232], ["C", 0.5, 0.5, 0.4232], ["C", 0.6667, 0.8333, 0.4232], ["C", 0.5, 1.0, 0.4232], ["C", 0.6667, 0.3333, 0.4232], ["C", 0.8333, 0.6667, 0.4232], ["C", 0.8333, 0.1667, 0.4232], ["Si", 1.0, 0.5, 0.3815], ["Si", 0.1667, 0.8333, 0.3815], ["Si", 0.0, 0.0, 0.3815], ["Si", 0.1667, 0.3333, 0.3815], ["Si", 0.3333, 0.6667, 0.3815], ["Si", 0.3333, 0.1667, 0.3815], ["Si", 0.5, 0.5, 0.3815], ["Si", 0.6667, 0.8333, 0.3815], ["Si", 0.5, 1.0, 0.3815], ["Si", 0.6667, 0.3333, 0.3815], ["Si", 0.8333, 0.6667, 0.3815], ["Si", 0.8333, 0.1667, 0.3815], ["C", 0.1667, 0.6667, 0.3676], ["C", 0.3333, 0.0, 0.3676], ["C", 0.1667, 0.1667, 0.3676], ["C", 0.3333, 0.5, 0.3676], ["C", 0.5, 0.8333, 0.3676], ["C", 0.5, 0.3333, 0.3676], ["C", 0.6667, 0.6667, 0.3676], ["C", 0.8333, 0.0, 0.3676], ["C", 0.6667, 0.1667, 0.3676], ["C", 0.8333, 0.5, 0.3676], ["C", 0.0, 0.8333, 0.3676], ["C", 0.0, 0.3333, 0.3676], ["H", 0.1667, 0.6667, 0.3441], ["H", 0.3333, 0.0, 0.3441], ["H", 0.1667, 0.1667, 0.3441], ["H", 0.3333, 0.5, 0.3441], ["H", 0.5, 0.8333, 0.3441], ["H", 0.5, 0.3333, 0.3441], ["H", 0.6667, 0.6667, 0.3441], ["H", 0.8333, 0.0, 0.3441], ["H", 0.6667, 0.1667, 0.3441], ["H", 0.8333, 0.5, 0.3441], ["H", 0.0, 0.8333, 0.3441], ["H", 0.0, 0.3333, 0.3441], ["Si", 0.9974, 0.5022, 0.9997], ["Si", 0.1663, 0.8323, 0.9987], ["Si", 0.0019, 0.0001, 0.0015], ["Si", 0.1687, 0.3308, 0.9992], ["Si", 0.3247, 0.6603, 0.9995], ["Si", 0.3337, 0.1663, 0.9998], ["Si", 0.5035, 0.5019, 0.0004], ["Si", 0.6607, 0.8276, 0.9995], ["Si", 0.4968, 0.9957, 0.9981], ["Si", 0.6665, 0.334, 0.0011], ["Si", 0.834, 0.6716, 0.9994], ["Si", 0.8317, 0.1671, 0.9995], ["C", 0.1637, 0.666, 0.0138], ["C", 0.3336, 0.9993, 0.0128], ["C", 0.1677, 0.1667, 0.0141], ["C", 0.3327, 0.4983, 0.0133], ["C", 0.4951, 0.8292, 0.0127], ["C", 0.4991, 0.3324, 0.0139], ["C", 0.6674, 0.6682, 0.0142], ["C", 0.8308, 0.9983, 0.0127], ["C", 0.6644, 0.164, 0.0132], ["C", 0.8324, 0.5021, 0.0138], ["C", 0.0016, 0.8341, 0.014], ["C", 0.0006, 0.3336, 0.0123], ["Si", 0.166, 0.6667, 0.0552], ["Si", 0.3335, 0.9998, 0.0548], ["Si", 0.1673, 0.167, 0.0555], ["Si", 0.333, 0.4996, 0.0551], ["Si", 0.4988, 0.8323, 0.0549], ["Si", 0.4995, 0.3329, 0.0554], ["Si", 0.667, 0.6671, 0.0554], ["Si", 0.8324, 0.9993, 0.055], ["Si", 0.6658, 0.1657, 0.0551], ["Si", 0.8334, 0.5008, 0.0553], ["Si", 0.0004, 0.8331, 0.0553], ["Si", 0.0003, 0.3335, 0.0548], ["C", 0.1667, 0.5, 0.0692], ["C", 0.3333, 0.8333, 0.0692], ["C", 0.1667, 1.0, 0.0692], ["C", 0.3333, 0.3333, 0.0692], ["C", 0.5, 0.6667, 0.0692], ["C", 0.5, 0.1667, 0.0692], ["C", 0.6667, 0.5, 0.0692], ["C", 0.8333, 0.8333, 0.0692], ["C", 0.6667, 1.0, 0.0692], ["C", 0.8333, 0.3333, 0.0692], ["C", 0.0, 0.6667, 0.0692], ["C", 0.0, 0.1667, 0.0692], ["Si", 0.1667, 0.5, 0.1108], ["Si", 0.3333, 0.8333, 0.1108], ["Si", 0.1667, 1.0, 0.1108], ["Si", 0.3333, 0.3333, 0.1108], ["Si", 0.5, 0.6667, 0.1108], ["Si", 0.5, 0.1667, 0.1108], ["Si", 0.6667, 0.5, 0.1108], ["Si", 0.8333, 0.8333, 0.1108], ["Si", 0.6667, 1.0, 0.1108], ["Si", 0.8333, 0.3333, 0.1108], ["Si", 0.0, 0.6667, 0.1108], ["Si", 0.0, 0.1667, 0.1108], ["C", 0.1667, 0.6667, 0.1247], ["C", 0.3333, 0.0, 0.1247], ["C", 0.1667, 0.1667, 0.1247], ["C", 0.3333, 0.5, 0.1247], ["C", 0.5, 0.8333, 0.1247], ["C", 0.5, 0.3333, 0.1247], ["C", 0.6667, 0.6667, 0.1247], ["C", 0.8333, 0.0, 0.1247], ["C", 0.6667, 0.1667, 0.1247], ["C", 0.8333, 0.5, 0.1247], ["C", 0.0, 0.8333, 0.1247], ["C", 0.0, 0.3333, 0.1247], ["Si", 0.1667, 0.6667, 0.1663], ["Si", 0.3333, 0.0, 0.1663], ["Si", 0.1667, 0.1667, 0.1663], ["Si", 0.3333, 0.5, 0.1663], ["Si", 0.5, 0.8333, 0.1663], ["Si", 0.5, 0.3333, 0.1663], ["Si", 0.6667, 0.6667, 0.1663], ["Si", 0.8333, 0.0, 0.1663], ["Si", 0.6667, 0.1667, 0.1663], ["Si", 0.8333, 0.5, 0.1663], ["Si", 0.0, 0.8333, 0.1663], ["Si", 0.0, 0.3333, 0.1663], ["C", 1.0, 0.5, 0.18], ["C", 0.1667, 0.8333, 0.18], ["C", 0.0, 0.0, 0.18], ["C", 0.1667, 0.3333, 0.18], ["C", 0.3333, 0.6667, 0.18], ["C", 0.3333, 0.1667, 0.18], ["C", 0.5, 0.5, 0.18], ["C", 0.6667, 0.8333, 0.18], ["C", 0.5, 1.0, 0.18], ["C", 0.6667, 0.3333, 0.18], ["C", 0.8333, 0.6667, 0.18], ["C", 0.8333, 0.1667, 0.18], ["Si", 1.0, 0.5, 0.2217], ["Si", 0.1667, 0.8333, 0.2217], ["Si", 0.0, 0.0, 0.2217], ["Si", 0.1667, 0.3333, 0.2217], ["Si", 0.3333, 0.6667, 0.2217], ["Si", 0.3333, 0.1667, 0.2217], ["Si", 0.5, 0.5, 0.2217], ["Si", 0.6667, 0.8333, 0.2217], ["Si", 0.5, 1.0, 0.2217], ["Si", 0.6667, 0.3333, 0.2217], ["Si", 0.8333, 0.6667, 0.2217], ["Si", 0.8333, 0.1667, 0.2217], ["C", 0.1667, 0.6667, 0.2356], ["C", 0.3333, 0.0, 0.2356], ["C", 0.1667, 0.1667, 0.2356], ["C", 0.3333, 0.5, 0.2356], ["C", 0.5, 0.8333, 0.2356], ["C", 0.5, 0.3333, 0.2356], ["C", 0.6667, 0.6667, 0.2356], ["C", 0.8333, 0.0, 0.2356], ["C", 0.6667, 0.1667, 0.2356], ["C", 0.8333, 0.5, 0.2356], ["C", 0.0, 0.8333, 0.2356], ["C", 0.0, 0.3333, 0.2356], ["H", 0.1667, 0.6667, 0.2591], ["H", 0.3333, 0.0, 0.2591], ["H", 0.1667, 0.1667, 0.2591], ["H", 0.3333, 0.5, 0.2591], ["H", 0.5, 0.8333, 0.2591], ["H", 0.5, 0.3333, 0.2591], ["H", 0.6667, 0.6667, 0.2591], ["H", 0.8333, 0.0, 0.2591], ["H", 0.6667, 0.1667, 0.2591], ["H", 0.8333, 0.5, 0.2591], ["H", 0.0, 0.8333, 0.2591], ["H", 0.0, 0.3333, 0.2591], ["Dy", 0.7403, 0.4413, 0.7981], ["O", 0.9844, 0.9981, 0.6411], ["O", 0.7194, 0.0218, 0.7246], ["Dy", 0.2917, 0.3357, 0.8023], ["O", 0.8697, 0.3482, 0.9142], ["O", 0.8385, 0.1746, 0.6408], ["Dy", 0.0745, 0.9499, 0.8019], ["Dy", 0.0291, 0.8686, 0.6734], ["O", 0.3647, 0.5408, 0.9135], ["Dy", 0.26, 0.281, 0.6749], ["O", 0.9929, 0.5059, 0.9634], ["O", 0.8299, 0.1668, 0.8499], ["O", 0.5157, 0.507, 0.9651], ["O", 0.9642, 0.9678, 0.9025], ["O", 0.3097, 0.3225, 0.7467], ["O", 0.9642, 0.5983, 0.7891], ["O", 0.2206, 0.6328, 0.7496], ["O", 0.1074, 0.357, 0.8855], ["O", 0.4249, 0.8058, 0.693], ["O", 0.0662, 0.8917, 0.8491], ["Dy", 0.8228, 0.5193, 0.935], ["O", 0.2486, 0.0668, 0.6932], ["O", 0.643, 0.3133, 0.6391], ["O", 0.3029, 0.6457, 0.9634], ["O", 0.8248, 0.8295, 0.6963], ["Dy", 0.6025, 0.7285, 0.8063], ["Dy", 0.454, 0.1096, 0.6664], ["Dy", 0.4713, 0.0453, 0.801], ["O", 0.451, 0.0294, 0.7495], ["Dy", 0.6542, 0.1763, 0.9338], ["O", 0.5944, 0.7262, 0.7521], ["Dy", 0.158, 0.9917, 0.9361], ["O", 0.4994, 0.988, 0.9615], ["O", 0.3636, 0.5803, 0.8151], ["Dy", 0.9118, 0.4029, 0.8689], ["O", 0.6032, 0.268, 0.6977], ["Dy", 0.2365, 0.8272, 0.8563], ["O", 0.9202, 0.626, 0.892], ["Dy", 0.4006, 0.3591, 0.9328], ["O", 0.0852, 0.3546, 0.7844], ["O", 0.5861, 0.3418, 0.91], ["Dy", 0.4602, 0.832, 0.7379], ["O", 0.3404, 0.6594, 0.637], ["Dy", 0.8323, 0.9907, 0.9386], ["O", 0.1776, 0.8437, 0.6407], ["Dy", 0.4925, 0.2678, 0.867], ["Dy", 0.1447, 0.3992, 0.7358], ["O", 0.2792, 0.1538, 0.8991], ["O", 0.8259, 0.1635, 0.9627], ["O", 0.2261, 0.4901, 0.6893], ["O", 0.3337, 0.1822, 0.6392], ["Dy", 0.5459, 0.4983, 0.7432], ["Dy", 0.1207, 0.4476, 0.9342], ["Dy", 0.2766, 0.0893, 0.7416], ["Dy", 0.826, 0.902, 0.7414], ["O", 0.7117, 0.3858, 0.8451], ["O", 0.2628, 0.8387, 0.8095], ["Dy", 0.9965, 0.3481, 0.6706], ["Dy", 0.3106, 0.5426, 0.8663], ["O", 0.8391, 0.6835, 0.9638], ["O", 0.3278, 0.167, 0.9631], ["O", 0.4582, 0.0516, 0.8517], ["O", 0.0562, 0.919, 0.7514], ["O", 0.5036, 0.4865, 0.6955], ["O", 0.6583, 0.9863, 0.91], ["O", 0.6522, 0.8239, 0.9625], ["Dy", 0.7058, 0.2278, 0.7346], ["O", 0.0188, 0.5157, 0.6405], ["O", 0.1761, 0.3264, 0.9623], ["O", 0.7388, 0.4733, 0.7455], ["O", 0.6601, 0.8275, 0.6405], ["O", 0.677, 0.7775, 0.8528], ["O", 0.8389, 0.6666, 0.6419], ["Dy", 0.809, 0.9984, 0.671], ["O", 0.3051, 0.1269, 0.792], ["Dy", 0.17, 0.5989, 0.7996], ["O", 0.5958, 0.9334, 0.8103], ["Dy", 0.2108, 0.6934, 0.6696], ["O", 0.6718, 0.3352, 0.9652], ["O", 0.8467, 0.9204, 0.7908], ["Dy", 0.4649, 0.7752, 0.9318], ["O", 0.0332, 0.1852, 0.6949], ["O", 0.0093, 0.0076, 0.9651], ["O", 0.1566, 0.3282, 0.6392], ["Dy", 0.1151, 0.1649, 0.8701], ["Dy", 0.678, 0.4807, 0.669], ["O", 0.0795, 0.1453, 0.8213], ["Dy", 0.9814, 0.6058, 0.7396], ["O", 0.0411, 0.6958, 0.6963], ["Dy", 0.6174, 0.9569, 0.8617], ["O", 0.5585, 0.4893, 0.7929], ["O", 0.1696, 0.8378, 0.9628], ["O", 0.9385, 0.3865, 0.7207], ["O", 0.5076, 0.4979, 0.6393], ["O", 0.3397, 0.3433, 0.8513], ["Dy", 0.4863, 0.6557, 0.6691], ["O", 0.7111, 0.2281, 0.7849], ["Dy", 0.8708, 0.7796, 0.8735], ["Dy", 0.8716, 0.1402, 0.8054], ["O", 0.3929, 0.7808, 0.8814], ["O", 0.1295, 0.5835, 0.849], ["O", 0.5053, 0.9878, 0.6384]]}, "definitions": "The barrier for holes is the channel's valence edge less the insulator's, and that for electrons is the insulator's conduction edge less the channel's. By our own rule, the glass's valence edge passes over one filled level for every 20 anions, which in oxides usually puts it 0.2 to 0.7 eV under the highest, and with nitrogen can put it further. Its conduction edge passes over up to as many empty levels that are spread over fewer than ten atoms.", "notes_on_the_results": {"caveats": ["Half or more of this design's stacks partly crystallised, so its mean barriers aren't those of a wholly amorphous insulator."]}, "run_times": ["r²SCAN and HSE06 on the channel's crystal in our DFT code (8 atoms): 8 s on 16 vCPUs (Intel Xeon).", "melt, quench and vibrations of the glass with PET-MAD, 6 runs (95 atoms): 777 to 1,627 s each on 4 vCPUs (Intel Xeon).", "r²SCAN relaxation of the glass in our DFT code, 6 runs (95 atoms): 201 to 545 s each on 16 vCPUs (AMD EPYC, Intel Xeon).", "levels of the glass in our DFT code, once with HSE06 and twice with dielectric-dependent PBE0, 6 runs (95 atoms): 200 to 329 s each on 16 vCPUs (AMD EPYC).", "melt and quench of the insulator on the channel with PET-MAD, 10 runs (270 atoms): 883 to 2,209 s each on 16 vCPUs (AMD EPYC, Intel Xeon).", "r²SCAN relaxation of the stack in our DFT code, 10 runs (366 atoms): 248 to 1,068 s each on 16 vCPUs (AMD EPYC, Intel Xeon)."]}